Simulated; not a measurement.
{"step": "CCCHCC* → CHCC* + C2*", "face": "RhAl(110)", "about": "Part of a network of reactions for the thermal atomic layer deposition of RhAl on itself. The slab was cut from the crystal at rev-vdW-DF2's lattice (a = 2.990 Å), and is 6.4 Å thick, with its lowest 50% of atoms held and Al and Rh outermost. In rev-vdW-DF2 it had the lowest surface energy of 8 endings of 5 low-index faces that aren't polar, each in its smallest cell, at chemical potentials midway between those of the film's equilibria with its two neighbouring solids. In rev-vdW-DF2's tests of this slab with Cl, CO and an adatom, a finer k-mesh than the energies' moved an energy of adsorption by up to 0.04 eV (2.3%), a wider cell (where the site was the same) by 0.009 eV (0.5%), and more held layers by 0.06 eV (3.7%), where the percentages are of those energies' mean size.", "method": "Plane-wave PAW DFT in our DFT code. rev-vdW-DF2 made the structures and vibrations, from starts that learned potentials proposed, and r²SCAN+rVV10, optB88-vdW and RPBE are single points on those structures. optB88-vdW is close kin to rev-vdW-DF2, so their agreement shows little, and RPBE has no dispersion, so it binds large fragments too weakly. A star marks what is adsorbed. Each fragment is alone in its cell on a clean face, where a film that grows is crowded and rough. Energies are electronic, with no zero-point energy unless they say so. The slab is Al32Rh32, with its lowest 32 atoms held, in a cell of 1.01 nm² by 22.5 Å, with a dipole correction. Its k-mesh is 2×2 shifted for structures and 3×3 for energies, which are extrapolated from a Gaussian smearing of 0.2 eV. Each energy had a search for lower electronic states. rev-vdW-DF2's also tested for a magnet, and the other methods have spin only where it found one. Wavenumbers are with the slab held still, so by the reduced mass the stretch of a bond to one of its atoms is too low, by up to about half where that atom is much the lighter. Reactants and products are each at their lowest found, and apart, from runs that aren't among those timed here. Atoms count as bonded within 1.22 times the sum of their covalent radii plus 0.1 Å, and hollows of different stacking aren't told apart.", "search": "The learned potential PET-MAD began 18 scans and 40 guesses with the bonds half made, and refined the lowest, which it also tried at 24 other places. Another learned potential climbed from 32 copies of the lowest tops. DFT tried 4 of the lowest paths, and a lower one may exist. Moves between sites and conformers are taken to be faster than the step. One calculator jumped between all these structures, which is the likely cause of any warning on its trajectory's energy.", "known_errors": ["Against 15 barriers of small molecules on Ru, Rh, Ir and NiAl, derived from measurements (three are those of functionals that match molecular beams, one of them RPBE), the mean absolute error was 0.41 eV (46% of the mean size) in rev-vdW-DF2, 0.50 (55%) in r²SCAN+rVV10, 0.35 (39%) in optB88-vdW and 0.16 (18%) in RPBE. On average rev-vdW-DF2 put the 7 from the gas 0.56 eV (77%) too low, the 5 splittings on the surface 0.29 eV (31%) too low and the 3 recombinations 0.28 eV (22%) too high. In rev-vdW-DF2, 29 differences between them of over 0.2 eV (0.87 on average) were 58% off, and 86% had the right sign. So rev-vdW-DF2 missed our pass mark (0.2 eV and 25%, with differences under 50% off and 85% right in sign). RPBE met it. Trends between faces are barely tested. No measured case had a halogen, a precursor or a large ligand, or was on Mo or a silicide.", "A random 162 steps were searched again on PET-MAD alone, about three times as hard and from another seed. In rev-vdW-DF2 its top was over 0.1 eV lower (about 14% of a typical barrier) in 24, and that much higher in 11. Only 10 of the lower ones were converged saddles that lead to the products, and those were at most 0.5 eV lower.", "As a test of the program alone, VASP made r²SCAN+rVV10 single points on the same structures for 1099 steps of smaller fragments without spin. Its barriers differed from our DFT code's by a mean 0.004 eV (0.6% of their mean size), and by at most 0.03."], "outcome": "The top is a saddle that was converged on DFT's forces, with a negative curvature along its mode. DFT relaxations from its two sides gave the structures before and after it. Those could stop at 0.05 eV/Å, so either may be a shelf and no true minimum.", "top_above_the_reactants_eV": {"rev-vdW-DF2": 1.85, "r²SCAN+rVV10": 1.85, "optB88-vdW": 1.87, "RPBE": 2.01, "range": "0.16 eV, 8% of their mean size (0.02 eV without RPBE)"}, "reaction_energy_eV": {"rev-vdW-DF2": 0.77, "r²SCAN+rVV10": 0.61, "optB88-vdW": 0.74, "RPBE": 0.91, "range": "0.30 eV, 40% of their mean size (0.16 eV without RPBE)", "signs": "agree"}, "rates": {"about": "By transition-state theory, at kT/h over the highest in free energy of the top and the two sides, with no tunnelling, diffusion or count of equivalent paths. Where two fragments meet, a constant is per site, and is to be multiplied by both coverages. The adsorbate's atoms vibrate harmonically on a rigid slab, with imaginary modes and those under 50 cm⁻¹ raised to that, which understates the entropy of what is loosely bound.", "°C": [200, 300, 400], "forward": {"rev-vdW-DF2_zero_point_change_to_the_top_eV": -0.05, "rev-vdW-DF2_prefactor_over_the_top_at_300_°C_per_s": "3.5e+12", "log10_rate_constant_per_s": {"rev-vdW-DF2": [-6.6, -3.3, -0.9], "r²SCAN+rVV10": [-6.6, -3.2, -0.9], "optB88-vdW": [-6.8, -3.4, -1.0], "RPBE": [-8.3, -4.6, -2.1], "range": [1.7, 1.4, 1.2], "range_without_RPBE": [0.2, 0.2, 0.1]}}, "backward": {"rev-vdW-DF2_zero_point_change_to_the_top_eV": -0.02, "rev-vdW-DF2_prefactor_over_the_top_at_300_°C_per_s": "6.8e+12", "log10_rate_constant_per_s": {"rev-vdW-DF2": [1.4, 3.4, 4.8], "r²SCAN+rVV10": [-0.2, 2.1, 3.7], "optB88-vdW": [1.0, 3.0, 4.5], "RPBE": [1.2, 3.3, 4.7], "range": [1.6, 1.3, 1.1], "range_without_RPBE": [1.6, 1.3, 1.1]}}}, "in_rev-vdW-DF2": {"apart": {"CCCHCC*": "C to 1 Al and 2 Rh (×3); C to 1 Al", "C2*": "C to 2 Al and 1 Rh (×2)", "CHCC*": "C to 1 Al and 2 Rh; C to 1 Al and 1 Rh (×2)"}, "along_the_path": {"before": {"eV_against_the_top_on_the_structures_mesh": -0.98, "parting_C3–C5_Å": 1.45, "bonded": "C to 2 Al and 1 Rh (×2); C to 1 Al; C to 1 Rh; C to 1 Al and 1 Rh"}, "top": {"eV_against_the_top_on_the_structures_mesh": 0.0, "parting_C3–C5_Å": 2.0, "bonded": "C to 2 Al and 1 Rh (×3); C to 2 Al; C to 1 Al and 1 Rh"}, "after": {"eV_against_the_top_on_the_structures_mesh": -0.82, "parting_C3–C5_Å": 4.71, "bonded": "C to 2 Al and 1 Rh (×3); C to 1 Al and 1 Rh; C to 2 Rh"}}, "at_the_top": {"bonds_to_the_slab_Å": {"C1–Rh(s)": [1.99], "C1–Al(s)": [2.15, 2.35], "C2–Al(s)": [2.4, 2.46], "C3–Rh(s)": [2.15], "C3–Al(s)": [2.45], "C5–Rh(s)": [2.1], "C5–Al(s)": [2.14, 2.44], "C6–Rh(s)": [2.01], "C6–Al(s)": [2.11, 2.13]}, "own_bonds_Å": {"C1–C2": 1.28, "C2–C3": 1.39, "C3–H4": 1.09, "C5–C6": 1.32}, "bader_charge_e": -2.47, "bader_charges_e": {"C1": -0.64, "C2": -0.4, "C3": -0.15, "H4": 0.1, "C5": -0.51, "C6": -0.86}, "work_function_eV": {"clean": 5.05, "with_it": 4.99}, "d_band_centre_of_the_bonded_atoms_when_clean_eV": -1.61, "largest_move_of_a_slab_atom_Å": 0.25, "wavenumbers_cm-1": "454i 171 247 289 339 360 402 426 466 479 491 540 787 1019 1091 1434 1754 3107", "structure_Å": "C1 0.00 0.00 1.35; C2 0.76 -0.90 1.85; C3 1.29 -2.18 1.75; H4 1.68 -2.76 2.59; C5 -0.28 -3.34 1.31; C6 -1.49 -2.82 1.15; Al(s) 1.61 0.46 -0.01; Al(s) -0.19 -1.79 -0.17; Rh(s) -1.17 0.62 -0.14; Rh(s) 2.42 -2.17 -0.08; Al(s) -1.93 -4.54 -0.03; Rh(s) 0.73 -4.47 -0.14; Rh(s) -2.83 -1.96 -0.09"}}, "run_times": ["a search for a fragment's poses with the learned potential PET-MAD (70 atoms): 384 s on 16 vCPUs (AMD EPYC).", "a search for a step's saddles with the learned potential PET-MAD (70 atoms): 235 s on 16 vCPUs (AMD EPYC).", "rev-vdW-DF2 search for a saddle and its ends in our DFT code, with the learned potential PET-MAD choosing the steps, 2 runs (70 atoms): 274 to 484 s each on 16 vCPUs (AMD EPYC).", "rev-vdW-DF2 relaxation of a slab in our DFT code (64 atoms): 21 s on 16 vCPUs (AMD EPYC).", "rev-vdW-DF2 single point on a slab in our DFT code, with a search for lower electronic states, 3 runs (64 to 70 atoms): 12 to 180 s each on 16 vCPUs (AMD EPYC).", "r²SCAN+rVV10 single point on a slab in our DFT code, with a search for lower electronic states, 2 runs (64 to 70 atoms): 55 to 130 s each on 16 vCPUs (AMD EPYC, Intel Xeon).", "optB88-vdW single point on a slab in our DFT code, with a search for lower electronic states, 2 runs (64 to 70 atoms): 19 to 37 s each on 16 vCPUs (AMD EPYC).", "RPBE single point on a slab in our DFT code, with a search for lower electronic states, 2 runs (64 to 70 atoms): 16 to 36 s each on 16 vCPUs (AMD EPYC, Intel Xeon).", "searches for saddles and their ends with a learned potential, and not DFT (70 atoms): 8 s on one shared H100.", "rev-vdW-DF2 force constants of an adsorbate by finite differences in our DFT code (70 atoms): 290 s on 16 vCPUs (AMD EPYC)."]}